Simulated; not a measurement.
{"formula": "RbBiF6", "space_group": "P4_2/mcm", "property": "relaxed structure and formation energy", "method": {"name": "r²SCAN", "program": "dft", "known_error": "On oxides and halides in our tests, it missed measured formation enthalpies by 0.07 eV per atom and volumes by 1% on average. Its competing phases and elements may have used any of our builds. Put on one zero, their energies agreed within 0.13 meV per atom in nine of ten, but about one magnetic run in fifty ended in another state."}, "notes": ["A learned potential took the relaxation's first steps, and DFT finished it. No distortion of lower symmetry was looked for, except any that an order of spins or orbitals brings, so the crystal may be unstable against one.", "The values with spin–orbit coupling rest on a further run, with no atom moved. All the others leave it out. In our tests on four compounds of Pb, formation energies lay 0.12 eV per atom below measured enthalpies on average without the coupling, and 0.03 below with it.", "The hull is built from a list of measured and predicted phases of these elements, in the same method. Most of those were relaxed by a learned potential and then loosely by DFT, which in a few left the potential's cell as it was.", "Without spin–orbit coupling, which lowers free atoms of Tl, Pb, Bi and Po, the cohesive energy is too high.", "A label such as F1 counts that element's sites, in the structure's order.", "The formation energy is relative to bcc Rb, rhombohedral Bi and F₂ molecules.", "The gap of a halide in r²SCAN is typically 25 to 35% too narrow, by our tests."], "structure": {"cell": {"a": 5.58, "c": 9.913}, "sites": [["Rb", "2b", 0, 0, 0.25], ["Bi", "2c", 0.5, 0.5, 0], ["F", "4i", 0.2448, 0.2448, 0], ["F", "8o", 0.3188, 0.3188, 0.3591]], "relaxed_in": "r²SCAN", "before_relaxation": {"source": "a guess, made by putting other elements into another crystal's structure, and relaxing or resizing it with learned potentials", "space_group": "P4_2/mcm", "cell": {"a": 5.524, "c": 10.194}, "sites": [["Rb", "2b", 0, 0, 0.25], ["Bi", "2c", 0.5, 0.5, 0], ["F", "4i", 0.2421, 0.2421, 0], ["F", "8o", 0.3178, 0.3178, 0.3617]]}}, "values": {"formation_energy_eV_per_atom": -2.384, "energy_above_hull_meV_per_atom": 15, "cohesive_energy_eV_per_atom": 3.42, "band_gap_eV": 4.0, "gap_is_direct": true, "least_direct_gap_eV": 4.0, "density_g_per_cm3": 4.4, "volume_Å3_per_atom": 19.29, "magnetic_order": "none", "formation_energy_with_spin_orbit_eV_per_atom": -2.318, "band_gap_with_spin_orbit_eV": 4.03, "least_direct_gap_with_spin_orbit_eV": 4.03, "dimensions_of_bonding": 3, "is_polar": false, "nearest_neighbours_Å": {"Bi–F": 2.0, "Rb–F": 2.74}, "neighbours": {"Rb": "8 F (4 at 2.74 and 4 at 3.14 Å) [RbF₈ triangular dodecahedron]", "Bi": "6 F (4 at 2.00 and 2 at 2.01 Å) [BiF₆ octahedron]", "F1": "1 Bi at 2.01 Å and 2 Rb at 3.14 Å", "F2": "1 Bi at 2.00 Å and 1 Rb at 2.74 Å"}, "lowest_mixture_of_other_formulas": [{"formula": "Rb2BiF7", "space_group": "C2/c", "share_of_atoms": 0.625, "formation_energy_eV_per_atom": -2.533, "structure_is_by_analogy": true}, {"formula": "BiF5", "space_group": "I4/m", "share_of_atoms": 0.375, "formation_energy_eV_per_atom": -1.941, "structure_is_from": "the Materials Project"}], "energy_above_that_mixture_meV_per_atom": -73}, "measured": ["Measured on RbBiF6 (R-3): volume 16.93 Å³/atom (diffraction)."], "notes_on_the_results": {"notes": ["The crystal lies 15 meV per atom above another structure of this formula, one from the Materials Project in space group R-3. That structure has a formation energy of −2.399 eV per atom and 16.7 Å³ per atom, and is listed with 8 atoms in its primitive cell. On its own mesh of k-points, that structure's gap is 3.9 eV in r²SCAN. The Materials Project or the COD lists a sample in that space group.", "The relaxed crystal is itself among the listed phases, one built by analogy with a form of KBiF₆.", "No moments survive from a start with parallel spins.", "The band gap is direct, at Γ."]}, "run_times": {"relaxation_and_ground_state": ["The learned potential PET-MAD, first guess at the structure, which DFT may not use (16 atoms): 12 s on 4 vCPUs (AMD EPYC).", "r²SCAN single point, 3 runs (16 atoms): from 8 s (18 k-points) to 15 s (128 k-points) on 4 vCPUs (Intel Xeon), summing to 38 s.", "r²SCAN relaxation (16 atoms, 36 k-points, 6 steps): 21 s on 4 vCPUs (Intel Xeon).", "r²SCAN single point with band energies, 2 runs (16 atoms, 36 k-points): 9 s (bands at 3 k-points) and 21 s (bands at 43 k-points) on 4 vCPUs (Intel Xeon).", "r²SCAN+SOC single point with band energies (16 atoms, 18 k-points, bands at 10 k-points): 9 s on 16 vCPUs (Intel Xeon).", "Together these used 9.1 vCPU-minutes."]}}